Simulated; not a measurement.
{"formula": "Ba2AgZn4Si3", "space_group": "P-4m2", "property": "Bader charges", "method": {"name": "r²SCAN, with Bader's analysis of the density", "program": "our DFT code", "known_error": "In our tests on over 100 crystals, our DFT code's and VASP's mean charges of an element differed by 0.01 e in the median, and by about 0.3 e at most, in perchlorates, where our DFT code's match a calculation with all the electrons."}, "notes": ["Sites are numbered by element in the order of the structure's list, and are given only where an element's atoms differ by 0.05 e or more.", "A Bader charge is not an oxidation state: in a salt it's usually smaller, and in an alloy it also counts how the atoms share the space.", "Our own script averages the atoms' charges, and gives any maximum of the density on a bond between two like atoms of a non-metal or metalloid to those atoms.", "Electrons between the atoms, as in an electride, count as an atom's unless the density has a maximum there."], "values": {"mean_charges_e": {"Ba": 1.22, "Ag": -0.36, "Zn": 0.05, "Si": -0.76}, "charges_of_unlike_sites_e": {"Zn1": 0.09, "Zn2": 0.09, "Zn3": 0.01, "Si1": -0.61, "Si2": -0.84}, "mean_basin_volumes_Å3": {"Ba": 25.0, "Ag": 21.7, "Zn": 16.7, "Si": 23.8}}, "structure": {"cell": {"a": 4.48, "c": 10.463}, "sites": [["Ba", "2g", 0, 0.5, 0.2553], ["Ag", "1a", 0, 0, 0], ["Zn", "1c", 0.5, 0.5, 0.5], ["Zn", "1d", 0, 0, 0.5], ["Zn", "2g", 0, 0.5, 0.8716], ["Si", "1b", 0.5, 0.5, 0], ["Si", "2g", 0, 0.5, 0.6284]], "relaxed_in": "r²SCAN", "starting_structure": "a calculated one from the Alexandria database"}, "ground_state": {"method": "r²SCAN", "program": "our DFT code", "energy_above_hull_meV_per_atom": 61, "magnetic_order": "none"}, "run_times": {"this_property": ["Our DFT code, r²SCAN single point with Bader charges (10 atoms, 432 k-points): 41 s on 4 vCPUs (AMD EPYC)."]}}